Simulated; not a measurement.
{"formula": "BaF2", "space_group": "Fm-3m", "property": "the optical frequencies, with the atoms that move in each", "method": {"name": "lattice dynamics at Γ, starting from the crystal as relaxed in vdW-DF-cx", "program": "VASP 6.6.1", "run_in": "vdW-DF-cx", "as_run": ["VASP calculated the vibrations at Γ from displacements in vdW-DF-cx, for the relaxed crystal."], "in_general": "The harmonic frequencies at the zone centre of the primitive cell are calculated in the ground state's own method and magnetic order, for a metal or an insulator. They leave out the longitudinal shift, anharmonicity and the rest of the zone, so they can't show that a crystal is stable. Against 15 or more crystals' measurements, r²SCAN's and HSE06's highest frequency was typically 2 or 3% off, more if soft. Our DFT code gives the force constants, or VASP the forces on displaced atoms, from which our own scripts take them. The scripts impose the crystal's symmetry and the acoustic sum rule, and find the modes."}, "notes": ["VASP calculated the vibrations at Γ from displacements in vdW-DF-cx, for the relaxed crystal."], "values": {"lowest_optical_vibration_at_Γ_in_cm⁻¹": 181, "highest_vibration_at_Γ_without_the_longitudinal_shift_in_cm⁻¹": 242}, "structure": {"cell": {"a": 6.171}, "sites": [["Ba", "4a", 0, 0, 0], ["F", "8c", 0.25, 0.25, 0.25]], "relaxed_in": "vdW-DF-cx", "starting_structure": "a measured one from the Crystallography Open Database"}, "notes_on_the_results": {"notes": ["Optical vibrations at Γ in cm⁻¹, each with the element that has the largest share of its kinetic energy: 181 (×3, 78% F), 242 (×3, 100% F). In a polar crystal these are the transverse frequencies.", "Each element's frequency in cm⁻¹, if one of its atoms moved in every primitive cell, all in step, with the other atoms held, as a root mean square over sites and directions: Ba 84 and F 205. The root mean square of all the frequencies at Γ, with the three acoustic ones as zero, is 174 cm⁻¹."]}, "run_times": {"this_calculation": ["VASP, vdW-DF-cx forces in one displaced cell for Γ phonons, 2 runs (3 atoms, 6×6×6 k-mesh): 35 to 49 s each on 16 vCPUs."]}}